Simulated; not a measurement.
{"material": "amorphous SiO₂/largely crystalline HfO₂ with an oxide layer of 50% Nd and 50% P", "family": "dipole layers between amorphous silica and largely crystalline hafnia", "design": {"dopant": "Nd", "codopant": "P", "share": 50}, "added_cations_1e14_per_cm2": {"Nd": 3.63, "P": 3.63}, "method": "Learned potentials made this structure. NEP89 quenched the two films, and PET-MAD relaxed them, and then, with every mass set to 25 u, melted the middle of the stack at 5000 K, held it at 3200 K for 4.5 ps, cooled it to 1400 K in 9 ps and then to 100 K, and relaxed it. r²SCAN in our DFT code at 500 eV (PAW, Γ point, dipole correction) then relaxed it for up to 12 steps, towards 0.12 eV/Å. Atoms tagged 0 stayed where the potentials put them, and those tagged 2 moved as one body. The undoped stacks' and crystalline oxides' values were calculated beforehand in our DFT code, with the same PAW files. A threshold shift is the vacuum step of a blank, which is the same stack with a layer of HfO₂, less this stack's. The learned potential is poor for open 4f shells, so it melted La in place of Nd, and only the DFT relaxation tells the two apart. There Nd is trivalent, with its 4f electrons held in the core, so their levels are left out of the gap. In trials with P alone, no chain of bonds joined the silica to the hafnia in 3 of 16 cells. The shift of such a cell is that of two separate faces with the oxide between them, and not of a bonded gate stack.", "check_against_measurements": "This method missed its check: for six elements, differences between mean shifts were 0.32 V off, where 0.25 was allowed and predicting no change gives 0.44. That supports a large change's direction, and not its size. The other quantities are unchecked. No measured shift was compared for Nd. No measured shift was compared for P.", "limits": "There is no silicon channel, gate metal or fixed charge, and the layer was put at the interface by hand. The potentials have no explicit long-range electrostatics. PET-MAD's energies favour large dipoles more than r²SCAN's do, so it probably exaggerates differences between layers. The slab's free faces can set its gap. The melt's height is fixed by an assumed volume for each oxide, which the added thickness mostly repeats.", "note": "This is one small glass. Its step scatters from glass to glass by 0.6 to 1.2 V, depending on the layer, so only the mean of many is a prediction. A state's shares are as our DFT code divides it among the atoms, and another division would give other shares.", "caution": "Some of these results are doubtful; see the notes after them.", "zero_of_the_shifts": "The blank only adds HfO₂ to HfO₂, which should shift nothing, yet its vacuum step lies 0.26 ± 0.05 V from that of the stack with no layer, for an unknown cause. So the zero of these shifts is unsure by about that much, and those from the blank were mostly more negative than the measured ones.", "threshold_shift_of_all_cells_V": {"mean": -0.519, "standard_error": 0.081, "cells": 128, "mean_from_the_stack_with_no_layer": -0.254}, "r2SCAN": {"vacuum_step_hafnia_less_silica_eV": -2.06, "slab_gap_eV": 3.348, "highest_filled_state_shares": {"O": 0.94, "Si": 0.01, "Hf": 0.0, "Nd": 0.01, "P": 0.04}, "lowest_empty_state_shares": {"O": 0.41, "Si": 0.0, "Hf": 0.59, "Nd": 0.0, "P": 0.0}, "threshold_shift_V": 0.489, "largest_force_left_eV_per_angstrom": 0.116, "dopants": {"Nd": {"effective_coordination_number": 5.22, "oxygen_bond_angstrom": 2.352, "share_of_its_oxygens_on_Si": 0.09, "share_of_its_oxygens_on_Hf": 0.64}, "P": {"effective_coordination_number": 3.89, "oxygen_bond_angstrom": 1.537, "share_of_its_oxygens_on_Si": 0.12, "share_of_its_oxygens_on_Hf": 0.44}}, "Si_O_Si_bridges": 46, "oxygens_on_one_Si": 4, "O_O_bonds": 0}, "structure_from_the_learned_potentials": {"cell_angstrom": [10.5, 10.5, 30.0], "elements": "O Si Si O O Si Si O O Si O O O O O O Si Si O O O O O Si O O O O O Si O O Si Si Si O O O O O Si O Si O O Si O Si O O O O O O Si Si Si O Si O Si O O O O O Si Si Si O O O O O O O Hf O O Hf Hf O Hf O Hf O O Hf O O O Hf O O Hf O Hf O O Hf O O O O Hf O O O Hf Hf O O O Hf O Hf O Hf O O O Hf O Hf O Hf O O O Hf O O Hf O O Hf O Hf O O O Hf O O Nd P O O P Nd O O O O O P O O Nd O O P O O O Nd O O", "tags": "011101101001001000001100111100000101100011010011010001100011010011011000122121121211212112122221111211222212211222212111211221121211122122112122111111111111111111111111", "positions_angstrom": [[3.617, 1.126, 7.396], [0.15, 0.732, 11.618], [7.889, 0.66, 11.818], [7.92, 0.878, 10.195], [2.63, 7.328, 5.569], [6.713, 4.641, 10.981], [2.651, 2.39, 11.496], [6.095, 4.151, 5.806], [7.962, 9.558, 12.159], [1.507, 3.139, 6.192], [9.418, 0.23, 6.023], [2.108, 8.289, 10.078], [2.141, 4.634, 5.953], [0.182, 6.115, 6.015], [6.154, 3.256, 10.221], [10.441, 2.784, 5.86], [6.279, 2.517, 5.996], [1.749, 6.162, 6.345], [7.219, 9.412, 6.875], [8.988, 1.961, 7.946], [1.564, 1.348, 12.172], [9.305, 1.306, 12.372], [2.459, 2.173, 5.295], [8.832, 9.543, 6.976], [6.214, 4.062, 12.463], [4.541, 8.142, 11.133], [8.985, 7.521, 10.805], [2.688, 9.07, 12.638], [9.32, 8.074, 6.58], [2.61, 7.685, 8.665], [4.846, 8.746, 6.336], [6.202, 2.205, 7.595], [6.778, 5.261, 6.797], [9.27, 8.584, 11.984], [9.443, 6.507, 6.951], [0.009, 1.189, 10.053], [6.56, 1.342, 12.428], [1.699, 2.822, 7.787], [9.465, 6.393, 8.583], [7.808, 2.2, 5.545], [1.376, 5.359, 11.822], [5.941, 6.034, 10.595], [3.26, 8.761, 6.112], [0.296, 5.551, 10.643], [5.09, 1.649, 5.28], [9.194, 1.832, 6.321], [2.864, 1.85, 9.979], [2.936, 8.014, 11.486], [9.324, 9.931, 8.474], [8.226, 4.892, 10.427], [3.969, 6.852, 8.978], [2.619, 8.9, 7.59], [6.53, 4.688, 8.296], [0.011, 9.613, 11.706], [5.619, 2.607, 12.889], [3.077, 2.262, 8.423], [6.088, 8.315, 7.242], [6.265, 6.781, 6.752], [9.33, 6.063, 10.161], [2.088, 3.894, 11.664], [3.602, 1.123, 5.765], [4.063, 2.207, 12.342], [8.343, 5.433, 6.452], [1.749, 6.509, 7.953], [0.556, 5.53, 13.236], [9.699, 7.708, 13.299], [5.746, 3.326, 8.674], [9.18, 0.898, 9.161], [5.214, 7.316, 9.917], [5.972, 8.356, 8.875], [3.092, 10.142, 5.262], [4.138, 3.494, 8.523], [1.574, 0.063, 15.055], [0.227, 7.929, 22.714], [0.275, 9.68, 24.669], [7.294, 9.125, 21.097], [1.641, 9.678, 23.194], [4.511, 0.657, 16.616], [2.15, 9.737, 17.338], [6.89, 2.672, 23.213], [9.155, 8.2, 20.997], [5.479, 0.927, 22.724], [5.524, 2.316, 16.511], [5.614, 9.979, 19.515], [9.482, 4.423, 24.305], [3.328, 0.557, 19.635], [8.334, 9.676, 24.734], [0.05, 4.754, 20.59], [1.134, 2.745, 21.058], [8.001, 4.422, 22.926], [8.989, 5.617, 17.724], [6.89, 6.173, 23.212], [3.077, 9.677, 24.728], [8.336, 6.176, 24.734], [1.641, 2.678, 23.191], [5.544, 2.096, 18.741], [5.652, 7.835, 20.462], [4.046, 4.822, 18.771], [4.26, 6.219, 20.831], [6.893, 9.674, 23.208], [9.253, 8.618, 19.008], [0.156, 9.709, 20.838], [5.52, 2.672, 24.685], [5.474, 4.421, 22.726], [1.64, 6.179, 23.194], [2.756, 7.929, 22.91], [0.614, 1.038, 18.993], [8.004, 7.924, 22.921], [9.48, 7.925, 24.304], [5.394, 4.556, 20.615], [6.683, 6.184, 21.184], [5.476, 7.918, 22.726], [8.335, 2.672, 24.738], [9.482, 0.925, 24.303], [5.521, 6.17, 24.685], [0.563, 9.457, 18.797], [0.224, 4.427, 22.713], [5.046, 1.284, 20.536], [3.994, 2.976, 20.764], [9.38, 6.303, 20.738], [0.277, 2.678, 24.67], [4.065, 9.786, 18.154], [6.621, 2.691, 21.037], [4.223, 4.426, 24.306], [5.519, 9.674, 24.675], [2.685, 6.387, 19.527], [1.585, 6.094, 21.137], [2.758, 0.926, 22.908], [8.373, 0.896, 19.636], [4.223, 7.925, 24.306], [6.726, 7.453, 18.806], [5.205, 8.667, 14.448], [10.114, 1.351, 20.645], [2.754, 4.43, 22.91], [0.276, 6.176, 24.671], [7.575, 2.702, 19.057], [0.229, 0.932, 22.712], [4.224, 0.925, 24.305], [6.737, 4.573, 19.051], [1.273, 4.807, 18.933], [8.007, 0.924, 22.918], [7.148, 5.982, 17.573], [3.078, 2.677, 24.721], [3.078, 6.179, 24.726], [0.503, 6.16, 16.832], [6.113, 8.489, 15.65], [5.439, 2.424, 14.492], [3.107, 5.868, 16.794], [9.601, 6.136, 13.609], [7.567, 9.826, 18.036], [9.304, 3.232, 20.057], [7.435, 2.183, 17.107], [1.276, 7.6, 18.721], [6.759, 7.098, 15.856], [10.315, 9.753, 16.831], [1.158, 9.529, 16.067], [3.85, 8.098, 19.308], [5.506, 4.711, 16.7], [3.694, 10.406, 14.013], [7.196, 9.567, 15.742], [8.516, 5.522, 12.838], [4.037, 4.758, 17.19], [2.554, 6.46, 11.842], [3.56, 3.326, 16.831], [5.232, 8.665, 16.945], [2.408, 2.603, 19.008], [1.277, 8.098, 15.62], [9.558, 5.991, 15.104]]}, "structure_after_r2SCAN": {"cell_angstrom": [10.5, 10.5, 30.0], "elements": "O Si Si O O Si Si O O Si O O O O O O Si Si O O O O O Si O O O O O Si O O Si Si Si O O O O O Si O Si O O Si O Si O O O O O O Si Si Si O Si O Si O O O O O Si Si Si O O O O O O O Hf O O Hf Hf O Hf O Hf O O Hf O O O Hf O O Hf O Hf O O Hf O O O O Hf O O O Hf Hf O O O Hf O Hf O Hf O O O Hf O Hf O Hf O O O Hf O O Hf O O Hf O Hf O O O Hf O O Nd P O O P Nd O O O O O P O O Nd O O P O O O Nd O O", "tags": "011101101001001000001100111100000101100011010011010001100011010011011000122121121211212112122221111211222212211222212111211221121211122122112122111111111111111111111111", "positions_angstrom": [[3.617, 1.126, 7.396], [0.18, 0.768, 11.608], [7.933, 0.705, 11.865], [7.949, 0.89, 10.233], [2.63, 7.328, 5.569], [6.726, 4.67, 10.958], [2.686, 2.437, 11.468], [6.095, 4.151, 5.806], [8.018, 9.602, 12.223], [1.507, 3.139, 6.192], [9.418, 0.23, 6.023], [2.124, 8.312, 10.074], [2.141, 4.634, 5.953], [0.182, 6.115, 6.015], [6.178, 3.268, 10.216], [10.441, 2.784, 5.86], [6.279, 2.517, 5.996], [1.749, 6.162, 6.345], [7.219, 9.412, 6.875], [8.988, 1.961, 7.946], [1.6, 1.403, 12.166], [9.358, 1.355, 12.381], [2.459, 2.173, 5.295], [8.832, 9.543, 6.976], [6.221, 4.125, 12.442], [4.552, 8.161, 11.131], [9.019, 7.561, 10.815], [2.706, 9.178, 12.61], [9.32, 8.074, 6.58], [2.61, 7.685, 8.665], [4.846, 8.746, 6.336], [6.202, 2.205, 7.595], [6.778, 5.261, 6.797], [9.316, 8.616, 12.002], [9.443, 6.507, 6.951], [0.03, 1.206, 10.041], [6.628, 1.428, 12.505], [1.699, 2.822, 7.787], [9.465, 6.393, 8.583], [7.808, 2.2, 5.545], [1.416, 5.403, 11.802], [5.945, 6.049, 10.575], [3.26, 8.761, 6.112], [0.332, 5.592, 10.626], [5.09, 1.649, 5.28], [9.194, 1.832, 6.321], [2.89, 1.843, 9.978], [2.951, 8.084, 11.492], [9.324, 9.931, 8.474], [8.249, 4.931, 10.452], [3.969, 6.852, 8.978], [2.619, 8.9, 7.59], [6.53, 4.688, 8.296], [0.051, 9.652, 11.71], [5.647, 2.68, 12.903], [3.077, 2.262, 8.423], [6.088, 8.315, 7.242], [6.265, 6.781, 6.752], [9.355, 6.099, 10.166], [2.164, 3.952, 11.615], [3.602, 1.123, 5.765], [4.089, 2.216, 12.339], [8.343, 5.433, 6.452], [1.749, 6.509, 7.953], [0.593, 5.504, 13.209], [9.796, 7.718, 13.287], [5.746, 3.326, 8.674], [9.186, 0.899, 9.166], [5.209, 7.33, 9.915], [5.972, 8.356, 8.875], [3.092, 10.142, 5.262], [4.138, 3.494, 8.523], [1.424, 0.42, 15.021], [-0.041, 8.479, 22.741], [0.007, 10.23, 24.696], [7.067, 9.672, 21.116], [1.373, 10.228, 23.221], [4.303, 1.128, 16.638], [1.936, 10.195, 17.357], [6.622, 3.221, 23.24], [8.917, 8.736, 21.02], [5.211, 1.476, 22.751], [5.308, 2.788, 16.512], [5.343, 10.474, 19.59], [9.214, 4.972, 24.332], [3.1, 1.11, 19.619], [8.066, 10.226, 24.762], [-0.201, 5.294, 20.612], [0.892, 3.305, 21.086], [7.733, 4.971, 22.953], [8.744, 6.186, 17.766], [6.622, 6.722, 23.239], [2.809, 10.226, 24.756], [8.068, 6.726, 24.761], [1.373, 3.227, 23.219], [5.352, 2.561, 18.76], [5.388, 8.369, 20.487], [3.796, 5.321, 18.811], [4.006, 6.754, 20.858], [6.625, 10.223, 23.235], [9.019, 9.162, 19.034], [-0.076, 10.253, 20.855], [5.252, 3.222, 24.712], [5.206, 4.971, 22.753], [1.372, 6.728, 23.221], [2.488, 8.478, 22.937], [0.419, 1.59, 19.02], [7.737, 8.473, 22.948], [9.212, 8.474, 24.331], [5.155, 5.096, 20.641], [6.429, 6.721, 21.218], [5.208, 8.467, 22.753], [8.067, 3.221, 24.765], [9.214, 1.475, 24.33], [5.253, 6.72, 24.712], [0.324, 9.995, 18.807], [-0.043, 4.977, 22.74], [4.804, 1.814, 20.551], [3.747, 3.504, 20.777], [9.129, 6.839, 20.791], [0.009, 3.227, 24.697], [3.829, 10.317, 18.156], [6.368, 3.232, 21.066], [3.955, 4.975, 24.334], [5.252, 10.224, 24.702], [2.446, 6.915, 19.549], [1.336, 6.625, 21.161], [2.49, 1.476, 22.935], [8.156, 1.435, 19.633], [3.955, 8.474, 24.334], [6.508, 7.984, 18.866], [5.113, 9.23, 14.516], [9.888, 1.896, 20.644], [2.486, 4.98, 22.938], [0.008, 6.726, 24.698], [7.347, 3.239, 19.062], [-0.039, 1.481, 22.74], [3.957, 1.474, 24.332], [6.483, 5.099, 19.084], [1.018, 5.322, 18.945], [7.739, 1.474, 22.945], [6.906, 6.503, 17.62], [2.81, 3.227, 24.748], [2.81, 6.729, 24.753], [0.296, 6.64, 16.933], [5.978, 9.035, 15.742], [5.364, 2.641, 14.498], [2.81, 6.303, 16.833], [9.676, 6.15, 13.619], [7.269, 10.308, 18.197], [9.061, 3.773, 20.091], [7.208, 2.779, 17.118], [1.021, 8.129, 18.778], [6.614, 7.632, 15.905], [10.119, 10.318, 16.835], [0.941, 9.978, 16.091], [3.61, 8.61, 19.312], [5.232, 5.218, 16.713], [3.465, 10.705, 13.938], [7.056, 10.104, 15.908], [8.551, 5.559, 12.889], [3.778, 5.223, 17.233], [2.559, 6.536, 11.874], [3.322, 3.772, 16.919], [5.063, 9.166, 17.02], [2.174, 3.155, 19.087], [0.983, 8.523, 15.719], [9.683, 6.016, 15.117]]}, "notes_on_the_results": {"known_limit": "Where our DFT code holds a lanthanide's 4f shell in the core, it uses pslibrary's PAW files with an added f projector. That projector was set by agreement with VASP, so a repeat in VASP isn't wholly independent. "}, "run_times": ["melt and quench of 2 cells with the learned potential PET-MAD, 64 runs (168 atoms): 2,090 to 5,038 s each on 4 vCPUs (AMD EPYC, Intel Xeon).", "r²SCAN relaxation in our DFT code, 128 runs (168 atoms): 156 to 801 s each on 16 vCPUs (AMD EPYC, Intel Xeon).", "HSE06 single point in our DFT code, 4 runs (168 atoms): 459 to 855 s each on 16 vCPUs (AMD EPYC, Intel Xeon)."]}